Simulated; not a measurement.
{"formula": "Rb3BaCe2S6", "space_group": "C2/m", "property": "electric field gradients and quadrupole couplings", "method": {"name": "r²SCAN+rVV10", "program": "dft", "known_error": "In our tests on 74 crystals, none a known magnet or with a U, 83 quadrupole couplings lay typically 10% from the measured ones, but small ones can be far off, and in four salts with nearly degenerate d orbitals Fe's Mössbauer splittings were mostly 1.6 to 3 times too large."}, "notes": ["The gradients are for atoms at rest. Vzz is the tensor's principal value of largest size. A coupling is the size of eQVzz/h, for the isotope's tabulated quadrupole moment Q (Stone, IAEA, INDC(NDS)-0833, 2021). A site's number counts its element's sites in the structure's order.", "Spin–orbit coupling is left out, which can move the gradients at and beside Ce. In our tests it moved some heavy elements' by next to nothing, and Bi's in Bi₂Se₃ by over half.", "The gradients are those of the magnetic state, whose order, uneven filling of the orbitals or slight distortion can give a site a gradient or an asymmetry that the structure's symmetry forbids. Where it makes a site's atoms differ, the largest is given. An NQR line leaves out the hyperfine field of that order, which would split it.", "The remaining notes are on the crystal's structure and ground state.", "r²SCAN leaves the 4f electron of trivalent Ce at the Fermi level, which can make an insulator a metal. A partly filled 4f shell has several states in r²SCAN, and a calculation can end in one that is up to 0.1 eV per atom above the lowest.", "r²SCAN+rVV10 can give a metal moments that are too large, or that the real one lacks, and can choose the wrong order."], "caution": "Some of these results are doubtful; see the notes after them.", "structure": {"cell": {"a": 7.453, "b": 12.905, "c": 7.986, "beta": 108.26}, "sites": [["Rb", "2a", 0, 0, 0], ["Rb", "4g", 0, 0.3406, 0], ["Ba", "2d", 0, 0.5, 0.5], ["Ce", "4h", 0, 0.1675, 0.5], ["S", "4i", 0.2024, 0, 0.6986], ["S", "8j", 0.2496, 0.3175, 0.7009]], "relaxed_in": "r²SCAN+rVV10", "starting_structure": "a calculated one from the Alexandria database"}, "values": {"sites": {"Rb1": {"Vzz_1e21_V_per_m2": -6.5, "asymmetry": 0.29, "Vzz_axis": "at 21° to its shortest bond (to S)", "isotope": "87Rb", "quadrupole_coupling_size_MHz": 21.0, "highest_NQR_line_MHz": 10.6}, "Rb2": {"Vzz_1e21_V_per_m2": -5.21, "asymmetry": 0.14, "Vzz_axis": "at 40° to its shortest bond (to S)", "isotope": "87Rb", "quadrupole_coupling_size_MHz": 16.8, "highest_NQR_line_MHz": 8.44}, "Ba": {"Vzz_1e21_V_per_m2": 9.85, "asymmetry": 0.05, "isotope": "137Ba", "quadrupole_coupling_size_MHz": 56.2, "highest_NQR_line_MHz": 28.1}, "Ce": {"Vzz_1e21_V_per_m2": null}, "S1": {"Vzz_1e21_V_per_m2": -0.96, "asymmetry": 0.16, "isotope": "33S", "quadrupole_coupling_size_MHz": 1.62, "highest_NQR_line_MHz": 0.811}, "S2": {"Vzz_1e21_V_per_m2": -0.87, "asymmetry": 0.34, "isotope": "33S", "quadrupole_coupling_size_MHz": 1.46, "highest_NQR_line_MHz": 0.743}}}, "ground_state": {"method": "r²SCAN+rVV10", "program": "dft", "energy_above_hull_meV_per_atom": 0, "magnetic_order": "antiferromagnetic", "kind_of_order_is_decided_in_this_method": false}, "notes_on_the_results": {"notes": ["In 10²¹ V/m², Vzz comes out as +3.79 (asymmetry 0.02) at Ce. That isn't given as a value, since the f shell may be partly filled, and this calculation can't be relied on for which of its orbitals are filled.", "At Ba, S1 and S2, a coarser mesh of k-points may change the gradient by up to a quarter, or by 0.04 × 10²¹ V/m² where it is small.", "The remaining notes are on the crystal's structure and ground state.", "The magnetic order is undecided, since the states that were compared may fill their orbitals differently.", "The ground state's Fermi level lies less than 0.1 eV above a gap of about 1.3 eV, with 2 electrons between them for every 24 atoms, and less than 0.1 eV below a gap of about 0.6 eV, with 2 holes between them for every 24 atoms."]}, "run_times": {"this_property": ["r²SCAN+rVV10 single point with electric field gradients, 2 runs (24 atoms, spin-polarised): 2.3 min (147 k-points) and 5.8 min (320 k-points) on 16 vCPUs (Intel Xeon)."]}}